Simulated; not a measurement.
{"formula": "MnSiO3", "space_group": "I4_1/a", "property": "relaxed structure and formation energy", "method": {"name": "r²SCAN+U (U = 1.7 eV on Mn)", "program": "dft", "known_error": "On oxides and halides with a U in our tests, it missed measured formation enthalpies by 0.03 eV per atom and volumes by 1% on average. Its competing phases and elements may have used any of our builds. Put on one zero, their energies agreed within 0.13 meV per atom in nine of ten, but about one magnetic run in fifty ended in another state."}, "notes": ["A learned potential took the relaxation's first steps, and DFT finished it. No distortion of lower symmetry was looked for, except any that an order of spins or orbitals brings, so the crystal may be unstable against one.", "The hull is built from a list of measured and predicted phases of these elements, in the same method. Most of those were relaxed by a learned potential and then loosely by DFT, which in a few left the potential's cell as it was.", "The energies of the metals with a U, and of O₂, F₂ and Cl₂, each have a shift that is fitted to measured formation enthalpies.", "A label such as Mn1 counts that element's sites, in the structure's order.", "The formation energy is relative to Mn's fitted energy, diamond Si and O₂'s fitted energy.", "In our tests on oxides of divalent Mn or Ni, the gap in r²SCAN with a U was mostly too narrow, by up to 1.8 eV.", "r²SCAN+U can choose the wrong magnetic order, or give one to a crystal that really has none."], "caution": "Some of these results are doubtful; see the notes after them.", "structure": {"origin_choice": 2, "cell": {"a": 11.784, "c": 11.636}, "sites": [["Mn", "8c", 0, 0, 0], ["Mn", "8e", 0, 0.25, 0.3736], ["Mn", "16f", 0.126, 0.0082, 0.2411], ["Si", "4a", 0, 0.25, 0.125], ["Si", "4b", 0, 0.25, 0.625], ["Si", "8d", 0, 0, 0.5], ["Si", "16f", 0.1266, 0.0141, 0.7402], ["O", "16f", 0.03, 0.0627, 0.8268], ["O", "16f", 0.0342, 0.1469, 0.5355], ["O", "16f", 0.0474, 0.4589, 0.3634], ["O", "16f", 0.0655, 0.3333, 0.0341], ["O", "16f", 0.1403, 0.4728, 0.5567], ["O", "16f", 0.1703, 0.0401, 0.0462]], "relaxed_in": "r²SCAN+U (U = 1.7 eV on Mn)", "before_relaxation": {"source": "a calculated one from the Materials Project", "space_group": "I4_1/a", "origin_choice": 2, "cell": {"a": 11.915, "c": 11.762}, "sites": [["Mn", "8c", 0, 0, 0], ["Mn", "8e", 0, 0.25, 0.374], ["Mn", "16f", 0.1263, 0.0087, 0.2406], ["Si", "4a", 0, 0.25, 0.125], ["Si", "4b", 0, 0.25, 0.625], ["Si", "8d", 0, 0, 0.5], ["Si", "16f", 0.1265, 0.0142, 0.7401], ["O", "16f", 0.0297, 0.062, 0.8266], ["O", "16f", 0.0339, 0.1471, 0.5351], ["O", "16f", 0.0472, 0.459, 0.3635], ["O", "16f", 0.0648, 0.3336, 0.034], ["O", "16f", 0.1404, 0.4732, 0.5567], ["O", "16f", 0.1704, 0.0401, 0.0456]]}}, "values": {"formation_energy_eV_per_atom": -2.649, "energy_above_hull_meV_per_atom": 63, "band_gap_eV": 3.17, "gap_is_direct": false, "least_direct_gap_eV": 3.21, "density_g_per_cm3": 4.31, "volume_Å3_per_atom": 10.1, "magnetic_order": "ferrimagnetic", "kind_of_order_is_decided_in_this_method": true, "net_moment_μB_per_formula_unit": 0.0, "dimensions_of_bonding": 3, "is_polar": false, "nearest_neighbours_Å": {"Si–O": 1.62, "Mn–O": 2.13}, "neighbours": {"Mn1": "6 O (2 at 2.13, 2 at 2.15 and 2 at 2.18 Å) [MnO₆ octahedron, angles 85 to 95°]", "Mn2 and Mn3": "8 O at 2.16 to 2.70 Å", "Si1, Si2 and Si4": "4 O at 1.62 to 1.69 Å [SiO₄ tetrahedron, angles 99 to 116°]", "Si3": "6 O (2 at 1.75, 2 at 1.81 and 2 at 1.82 Å) [SiO₆ octahedron]", "O1, O4 and O6": "1 Si at 1.62 to 1.64 Å and 3 Mn at 2.13 to 2.36 Å", "O2": "2 Si at 1.65 and 1.82 Å (142° apart) and 2 Mn at 2.28 and 2.70 Å", "O3 and O5": "2 Si at 1.66 to 1.81 Å (128 to 137° apart) and 2 Mn at 2.33 to 2.53 Å"}, "shortest_distances_of_other_pairs_Å": {"Mn–Si": 2.89, "Si–Si": 3.14, "Mn–Mn": 3.18}, "lowest_mixture_of_other_formulas": [{"formula": "Mn2SiO4", "space_group": "Pnma", "share_of_atoms": 0.7, "formation_energy_eV_per_atom": -2.529, "structure_is_from": "the Materials Project"}, {"formula": "SiO2", "space_group": "P3_221", "share_of_atoms": 0.3, "formation_energy_eV_per_atom": -3.12, "structure_is_from": "the Materials Project"}], "energy_above_that_mixture_meV_per_atom": 58}, "measured": ["Measured: density 4.32 g/cm³ (tetragonal garnet).", "Measured on MnSiO3 (P-1): formation enthalpy -1320.9 kJ/mol (298 K).", "Measured on MnSiO3 (amorphous): formation enthalpy -307.2 kcal/mol (298 K, glassy).", "Measured on MnSiO3 (rhodonite, P-1): formation enthalpy -1320.9 kJ/mol (298.15 K).", "Measured on MnSiO3 (P-1): volume 11.60 Å³/atom (diffraction)."], "notes_on_the_results": {"notes": ["Its formula gives only the ratio of its atoms. Judged by their distances, some form SiO4 groups.", "Through its 6 O, Mn1 shares edges with 6 Mn, and corners with 6 Si. Through their 8 O, Mn2 and Mn3 each share edges with 6 Mn and 4 Si, and corners with 4 Si. Through its 4 to 6 O, each Si shares edges with 2 to 6 Mn, and corners with 0 to 8 Mn and 0 to 6 Si (Si–O–Si 128 to 142°).", "The crystal lies 63 meV per atom above another structure of this formula, a measured one (COD 1544673) in space group P-1. That structure has a formation energy of −2.711 eV per atom and 11.6 Å³ per atom, and is listed with 70 atoms in its primitive cell. On its own mesh of k-points, that structure's gap is 3.2 eV in r²SCAN+U (a full calculation may find another magnetic order, and a gap that differs by about 1 eV).", "Its opposed Mn moments are equal, as in an antiferromagnet, and it counts as ferrimagnetic only because no symmetry relates their sites.", "Occupations of the d shells' natural orbitals, out of 1 for each spin, with U = 1.7 eV on Mn: Mn1, majority 1.00 × 3, 0.99 × 2 and minority 0.09 × 2, 0.03 × 2, 0.02; Mn2, majority 1.00 × 4, 0.99 and minority 0.08, 0.06, 0.04, 0.03, 0.02; Mn3, majority 1.00 × 4, 0.99 and minority 0.09, 0.06, 0.04, 0.03, 0.02.", "The band gap runs from the top of the valence bands at Γ in the spin of the positive moments to the bottom of the conduction bands at Γ in the other. The least direct gap within one spin lies at Γ."]}, "run_times": {"relaxation_and_ground_state": ["The learned potential PET-OMat, first guess at the structure, which DFT may not use (80 atoms): 18 s on 4 vCPUs (AMD EPYC).", "r²SCAN+U single point, 83 runs (spin-polarised): from 9 s (80 atoms, 2×2×2 k-mesh, light settings) to 2.2 min (160 atoms, 32 k-points) on 16 vCPUs, summing to 31 min.", "r²SCAN+U relaxation (80 atoms, 16 k-points, spin-polarised, 5 steps): 70 s on 16 vCPUs (Intel Xeon).", "r²SCAN+U single point with band energies, 2 runs (80 atoms, 4×4×4 k-mesh, spin-polarised): 62 s (bands at 14 k-points) and 77 s (bands at 3 k-points) on 16 vCPUs (Intel Xeon).", "Together these used 9.3 vCPU-hours."]}}